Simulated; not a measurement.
{"step": "CH3NCH* → CH3N* + CH*", "face": "θ-CuAl₂(101)", "about": "Part of a network of reactions for the thermal atomic layer deposition of CuAl2 on itself. The slab was cut from the crystal at rev-vdW-DF2's lattice (a = 6.044, c = 4.870 Å), and is 6.3 Å thick, with its lowest 42% of atoms held and Al and Cu outermost. In rev-vdW-DF2 its surface energy is 20% above that of the lowest face that was tried, (001), at chemical potentials midway between those of the film's equilibria with its two neighbouring solids. In rev-vdW-DF2's tests of this slab with Cl, CO and an adatom, a finer k-mesh than the energies' moved an energy of adsorption by up to 0.03 eV (2.5%), a wider cell (where the site was the same) by 0.01 eV (1.1%), and more held layers by 0.11 eV (10.4%), where the percentages are of those energies' mean size. By rev-vdW-DF2's static energies this ending would take up more Al even at the film's Al-poor limit, so a lone fragment here binds to a face that would probably be partly covered. The film is taken to be this form of the crystal, though it may grow in another, or be amorphous.", "method": "Plane-wave PAW DFT in our DFT code. rev-vdW-DF2 made the structures and vibrations, from starts that learned potentials proposed, and r²SCAN+rVV10, optB88-vdW and RPBE are single points on those structures. optB88-vdW is close kin to rev-vdW-DF2, so their agreement shows little, and RPBE has no dispersion, so it binds large fragments too weakly. A star marks what is adsorbed. Each fragment is alone in its cell on a clean face, where a film that grows is crowded and rough. Energies are electronic, with no zero-point energy unless they say so. The slab is Al48Cu24, with its lowest 30 atoms held, in a cell of 1.41 nm² by 22.5 Å, with a dipole correction. Its k-mesh is 2×2 shifted for structures and 3×3 shifted for energies, which are extrapolated from a Gaussian smearing of 0.2 eV. Each energy had a search for lower electronic states. rev-vdW-DF2's also tested for a magnet, and the other methods have spin only where it found one. Wavenumbers are with the slab held still, so by the reduced mass the stretch of a bond to one of its atoms is too low, by up to about half where that atom is much the lighter. Reactants and products are each at their lowest found, and apart, from runs that aren't among those timed here. Atoms count as bonded within 1.22 times the sum of their covalent radii plus 0.1 Å, and hollows of different stacking aren't told apart.", "search": "The learned potential PET-MAD began 18 scans and 40 guesses with the bonds half made, and refined the lowest, which it also tried at 24 other places. Another learned potential climbed from 32 copies of the lowest tops. DFT tried 3 of the lowest paths, and a lower one may exist. Moves between sites and conformers are taken to be faster than the step. One calculator jumped between all these structures, which is the likely cause of any warning on its trajectory's energy.", "known_errors": ["Against 15 barriers of small molecules on Ru, Rh, Ir and NiAl, derived from measurements (three are those of functionals that match molecular beams, one of them RPBE), the mean absolute error was 0.41 eV (46% of the mean size) in rev-vdW-DF2, 0.50 (55%) in r²SCAN+rVV10, 0.35 (39%) in optB88-vdW and 0.16 (18%) in RPBE. On average rev-vdW-DF2 put the 7 from the gas 0.56 eV (77%) too low, the 5 splittings on the surface 0.29 eV (31%) too low and the 3 recombinations 0.28 eV (22%) too high. In rev-vdW-DF2, 29 differences between them of over 0.2 eV (0.87 on average) were 58% off, and 86% had the right sign. So rev-vdW-DF2 missed our pass mark (0.2 eV and 25%, with differences under 50% off and 85% right in sign). RPBE met it. Trends between faces are barely tested. No measured case had a halogen, a precursor or a large ligand, or was on Mo or a silicide.", "A random 162 steps were searched again on PET-MAD alone, about three times as hard and from another seed. In rev-vdW-DF2 its top was over 0.1 eV lower (about 14% of a typical barrier) in 24, and that much higher in 11. Only 10 of the lower ones were converged saddles that lead to the products, and those were at most 0.5 eV lower.", "As a test of the program alone, VASP made r²SCAN+rVV10 single points on the same structures for 1099 steps of smaller fragments without spin. Its barriers differed from our DFT code's by a mean 0.004 eV (0.6% of their mean size), and by at most 0.03."], "outcome": "The top is a saddle that was converged on DFT's forces, with a negative curvature along its mode. DFT relaxations from its two sides gave the structures before and after it. Those could stop at 0.05 eV/Å, so either may be a shelf and no true minimum.", "reaction_energy_eV": {"rev-vdW-DF2": -0.2, "r²SCAN+rVV10": -0.14, "optB88-vdW": -0.3, "RPBE": -0.09, "range": "0.21 eV, 115% of their mean size (0.16 eV without RPBE)", "signs": "agree"}, "in_rev-vdW-DF2": {"apart": {"CH3NCH*": "C to 1 Al and 1 Cu; N to 1 Al", "CH3N*": "N to 2 Al and 1 Cu", "CH*": "C to 3 Al and 1 Cu"}, "along_the_path": {"before": {"eV_against_the_top_on_the_structures_mesh": -1.6, "parting_C1–N3_Å": 1.35, "bonded": "C to 1 Al and 1 Cu; N to 1 Al"}, "top": {"eV_against_the_top_on_the_structures_mesh": 0.0, "parting_C1–N3_Å": 1.93, "bonded": "C to 2 Al and 1 Cu; N to 2 Al and 1 Cu"}, "after": {"eV_against_the_top_on_the_structures_mesh": -2.09, "parting_C1–N3_Å": 3.32, "bonded": "C to 4 Al; N to 2 Al and 1 Cu"}}, "at_the_top": {"bonds_to_the_slab_Å": {"C1–Al(s)": [1.97, 2.1], "C1–Cu(s)": [2.07], "N3–Al(s)": [1.94, 2.04], "N3–Cu(s)": [2.16]}, "own_bonds_Å": {"C1–H2": 1.1, "N3–C4": 1.48, "C4–H5": 1.1, "C4–H6": 1.1, "C4–H7": 1.1}, "bader_charge_e": -2.21, "bader_charges_e": {"C1": -1.17, "H2": 0.05, "N3": -1.44, "C4": 0.32, "H5": 0.02, "H6": 0.02, "H7": 0.01}, "work_function_eV": {"clean": 4.6, "with_it": 4.21}, "d_band_centre_of_the_bonded_atoms_when_clean_eV": -3.3, "largest_move_of_a_slab_atom_Å": 0.7, "structure_Å": "C1 0.00 0.00 0.78; H2 0.24 -0.11 1.84; N3 -1.36 1.34 1.08; C4 -1.49 1.46 2.54; H5 -1.96 0.57 2.98; H6 -2.13 2.33 2.78; H7 -0.51 1.62 3.02; Al(s) 0.25 1.74 -0.12; Cu(s) -1.77 -0.33 -0.23; Al(s) 0.12 -1.92 -0.09; Al(s) -2.67 2.16 -0.09"}}, "notes_on_the_results": {"doubts": ["The minimum just after the top lies 0.30 eV below the products apart, so the way back from there is that much higher."]}, "run_times": ["a search for a fragment's poses with the learned potential PET-MAD (79 atoms): 565 s on 16 vCPUs (AMD EPYC).", "a search for a step's saddles with the learned potential PET-MAD (79 atoms): 603 s on 16 vCPUs (Intel Xeon).", "rev-vdW-DF2 search for a saddle and its ends in our DFT code, with the learned potential PET-MAD choosing the steps, 2 runs (79 atoms): 896 to 1,536 s each on 16 vCPUs (Intel Xeon).", "rev-vdW-DF2 relaxation of a slab in our DFT code (72 atoms): 53 s on 16 vCPUs (Intel Xeon).", "rev-vdW-DF2 single point on a slab in our DFT code, with a search for lower electronic states, 3 runs (72 to 79 atoms): 18 to 276 s each on 16 vCPUs (AMD EPYC, Intel Xeon).", "r²SCAN+rVV10 single point on a slab in our DFT code, with a search for lower electronic states, 2 runs (72 to 79 atoms): 105 to 152 s each on 16 vCPUs (AMD EPYC, Intel Xeon).", "optB88-vdW single point on a slab in our DFT code, with a search for lower electronic states, 2 runs (72 to 79 atoms): 28 to 87 s each on 16 vCPUs (AMD EPYC, Intel Xeon).", "RPBE single point on a slab in our DFT code, with a search for lower electronic states, 2 runs (72 to 79 atoms): 21 to 34 s each on 16 vCPUs (AMD EPYC).", "searches for saddles and their ends with a learned potential, and not DFT (79 atoms): 22 s on one shared H100.", "rev-vdW-DF2 force constants of an adsorbate by finite differences in our DFT code, 2 runs (79 atoms): 573 to 772 s each on 16 vCPUs (Intel Xeon)."]}